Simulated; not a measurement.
{"material": "Si₀.₆₂₅Ge₀.₃₇₅/Si₀.₉₃₇₅Sn₀.₀₆₂₅ on Si₀.₇₅Ge₀.₂₅(001)", "family": "junctions of silicon, germanium and tin", "design": {"substrate": "Si0.75Ge0.25", "face": "001", "first": "Si0.625Ge0.375", "second": "Si0.9375Sn0.0625"}, "junction": "Si₀.₆₂₅Ge₀.₃₇₅/Si₀.₉₃₇₅Sn₀.₀₆₂₅ on Si₀.₇₅Ge₀.₂₅(001)", "substrate": "Si0.75Ge0.25", "face": "001", "method": "VASP. Each layer is strained to the substrate's lattice and relaxed in r²SCAN+rVV10. Its band edges are HSE06's, plus the shift that spin–orbit coupling gives the valence edge in r²SCAN. A superlattice of the two, relaxed in r²SCAN, lines them up. An alloy's conduction edge is the centre of its lowest unfolded valley. Its valence edge comes from the centre of its cell's three top levels, split again by the standard three-band formula, with its parents' calculated splitting under this strain and the cell's own strength of spin–orbit coupling.", "check_against_measurements": {"summary": "Against 19 measured junctions on (001), the barrier for holes missed by 0.10 eV on average, which passed narrowly. Most were measured by only one laboratory each, 17 have pure silicon as one side, and only three differ in tin, by up to 10%. The four barriers for electrons all join silicon to alloys with at most 35% germanium, so those in germanium-rich or tin alloys are unchecked, as are junctions of germanium with its tin alloys, the (110) face and the gaps.", "properties": {"barrier for holes": {"bar": "met", "least_change_taken_as_resolved": "0.2 eV"}, "barrier for electrons": {"bar": "missed, with only four measured junctions against the six needed, though those were 0.05 eV off on average", "least_change_taken_as_resolved": "0.2 eV"}}}, "limits": "The atoms are at rest and the interfaces abrupt. Each layer is taken as coherent and uniform, whether or not it could be grown so. This method's gaps are mostly too small, by up to about 0.3 eV in cubic III–V compounds, 0.5 in cubic II–VI ones and 0.9 in ZnO, so it can close a narrow gap that is really open. Against the centre of the top levels in cells of 256 atoms, in r²SCAN without spin–orbit coupling, an alloy's valence edge was mostly within 0.04 eV, but up to 0.12 too low in alloys of very unlike anions, whose highest, partly localised level lay up to 0.18 above it. The small cell also mixes the valleys, so the conduction edge can lie 0.3 eV above the cell's lowest level, and is then uncertain by about 0.1.", "definition": "A barrier is the step in energy that a carrier meets in passing from the first layer into the second, as the mean of the superlattice's two interfaces. For electrons it is the second layer's conduction edge less the first's, and for holes the first layer's valence edge less the second's.", "barriers_eV": {"HSE06": {"electrons": -0.147, "holes": 0.133}, "HSE06 with spin–orbit coupling": {"electrons": -0.147, "holes": 0.139}}, "alignment_as_calculated": "of type II, with electrons in the second layer and holes in the first, whose edges lie 0.83 eV apart, though its smaller barrier is near enough to zero for the method's error to change the type", "first_layer": {"material": "Si0.625Ge0.375", "cell": "one special quasirandom structure of 32 atoms", "unstrained_a_by_Vegards_law_A": 5.514, "mean_strain_in_plane_percent": -0.51, "strain_along_growth_axis_percent": 0.14, "mean_tensile_stress_in_plane_GPa": -0.6, "mean_bond_lengths_A": {"Ge–Ge": 2.43, "Si–Ge": 2.389, "Si–Si": 2.354}, "band_gap_eV": {"HSE06": 1.025, "HSE06 with spin–orbit coupling": 0.976}, "HSE06_valleys_above_conduction_edge_eV": {"Δ": [0.0, 0.0, 0.03], "X": [0.14, 0.11, 0.13], "L": [0.64, 0.65, 0.64, 0.64], "Γ": [1.9]}, "splitting_of_top_two_valence_bands_from_its_parents_under_this_strain_eV": 0.04, "small_cells_own_highest_level_above_the_valence_edge_eV": -0.001, "structure_before_relaxing": {"cell_A": [[7.758, 0.0, 0.0], [0.0, 7.758, 0.0], [0.0, 0.0, 11.081]], "symbols": ["Si", "Si", "Si", "Si", "Si", "Si", "Si", "Ge", "Si", "Si", "Si", "Si", "Si", "Si", "Ge", "Ge", "Ge", "Si", "Si", "Si", "Ge", "Si", "Ge", "Ge", "Ge", "Ge", "Ge", "Si", "Ge", "Ge", "Si", "Si"], "positions_A": [[0.0, 0.0, 0.693], [1.94, 0.0, 2.078], [1.94, 1.94, 3.463], [0.0, 1.94, 4.848], [0.0, 0.0, 6.233], [1.94, 0.0, 7.618], [1.94, 1.94, 9.003], [0.0, 1.94, 10.388], [0.0, 3.879, 0.693], [1.94, 3.879, 2.078], [1.94, 5.819, 3.463], [0.0, 5.819, 4.848], [0.0, 3.879, 6.233], [1.94, 3.879, 7.618], [1.94, 5.819, 9.003], [0.0, 5.819, 10.388], [3.879, 0.0, 0.693], [5.819, 0.0, 2.078], [5.819, 1.94, 3.463], [3.879, 1.94, 4.848], [3.879, 0.0, 6.233], [5.819, 0.0, 7.618], [5.819, 1.94, 9.003], [3.879, 1.94, 10.388], [3.879, 3.879, 0.693], [5.819, 3.879, 2.078], [5.819, 5.819, 3.463], [3.879, 5.819, 4.848], [3.879, 3.879, 6.233], [5.819, 3.879, 7.618], [5.819, 5.819, 9.003], [3.879, 5.819, 10.388]]}, "structure_after_relaxing": {"cell_A": [[7.758, 0.0, 0.0], [0.0, 7.758, 0.0], [0.0, 0.0, 11.044]], "symbols": ["Si", "Si", "Si", "Si", "Si", "Si", "Si", "Ge", "Si", "Si", "Si", "Si", "Si", "Si", "Ge", "Ge", "Ge", "Si", "Si", "Si", "Ge", "Si", "Ge", "Ge", "Ge", "Ge", "Ge", "Si", "Ge", "Ge", "Si", "Si"], "positions_A": [[0.009, 0.004, 0.742], [1.916, -0.007, 2.106], [1.929, 1.935, 3.45], [0.004, 1.931, 4.838], [0.008, -0.002, 6.209], [1.914, 0.023, 7.577], [1.923, 1.935, 8.926], [0.039, 1.933, 10.383], [0.029, 3.877, 0.716], [1.915, 3.886, 2.106], [1.925, 5.823, 3.456], [0.036, 5.825, 4.859], [0.028, 3.879, 6.182], [1.913, 3.855, 7.576], [1.949, 5.822, 8.947], [-0.018, 5.827, 10.388], [3.873, -0.022, 0.721], [5.844, 0.025, 2.086], [5.829, 1.915, 3.477], [3.876, 1.93, 4.786], [3.872, 0.003, 6.202], [5.844, -0.029, 7.573], [5.835, 1.914, 8.953], [3.842, 1.932, 10.324], [3.849, 3.903, 0.692], [5.844, 3.853, 2.086], [5.833, 5.845, 3.484], [3.844, 5.826, 4.806], [3.848, 3.874, 6.173], [5.844, 3.91, 7.571], [5.81, 5.844, 8.975], [3.895, 5.829, 10.332]]}}, "second_layer": {"material": "Si0.9375Sn0.0625", "cell": "one special quasirandom structure of 32 atoms", "unstrained_a_by_Vegards_law_A": 5.5, "mean_strain_in_plane_percent": -0.25, "strain_along_growth_axis_percent": 0.14, "mean_tensile_stress_in_plane_GPa": -0.4, "mean_bond_lengths_A": {"Si–Si": 2.36, "Si–Sn": 2.522}, "band_gap_eV": {"HSE06": 1.01, "HSE06 with spin–orbit coupling": 0.967}, "HSE06_valleys_above_conduction_edge_eV": {"Δ": [0.0, 0.0, 0.0], "X": [0.14, 0.1, 0.09], "L": [0.94, 0.95, 0.95, 0.94], "Γ": [1.99]}, "splitting_of_top_two_valence_bands_from_its_parents_under_this_strain_eV": 0.021, "small_cells_own_highest_level_above_the_valence_edge_eV": 0.034, "structure_before_relaxing": {"cell_A": [[7.758, 0.0, 0.0], [0.0, 7.758, 0.0], [0.0, 0.0, 11.026]], "symbols": ["Si", "Si", "Si", "Si", "Si", "Si", "Si", "Si", "Si", "Si", "Si", "Si", "Si", "Si", "Si", "Si", "Si", "Si", "Si", "Si", "Si", "Sn", "Si", "Si", "Si", "Si", "Si", "Si", "Si", "Si", "Si", "Sn"], "positions_A": [[0.0, 0.0, 0.689], [1.94, 0.0, 2.067], [1.94, 1.94, 3.446], [0.0, 1.94, 4.824], [0.0, 0.0, 6.202], [1.94, 0.0, 7.581], [1.94, 1.94, 8.959], [0.0, 1.94, 10.337], [0.0, 3.879, 0.689], [1.94, 3.879, 2.067], [1.94, 5.819, 3.446], [0.0, 5.819, 4.824], [0.0, 3.879, 6.202], [1.94, 3.879, 7.581], [1.94, 5.819, 8.959], [0.0, 5.819, 10.337], [3.879, 0.0, 0.689], [5.819, 0.0, 2.067], [5.819, 1.94, 3.446], [3.879, 1.94, 4.824], [3.879, 0.0, 6.202], [5.819, 0.0, 7.581], [5.819, 1.94, 8.959], [3.879, 1.94, 10.337], [3.879, 3.879, 0.689], [5.819, 3.879, 2.067], [5.819, 5.819, 3.446], [3.879, 5.819, 4.824], [3.879, 3.879, 6.202], [5.819, 3.879, 7.581], [5.819, 5.819, 8.959], [3.879, 5.819, 10.337]]}, "structure_after_relaxing": {"cell_A": [[7.758, 0.0, 0.0], [0.0, 7.758, 0.0], [0.0, 0.0, 11.015]], "symbols": ["Si", "Si", "Si", "Si", "Si", "Si", "Si", "Si", "Si", "Si", "Si", "Si", "Si", "Si", "Si", "Si", "Si", "Si", "Si", "Si", "Si", "Sn", "Si", "Si", "Si", "Si", "Si", "Si", "Si", "Si", "Si", "Sn"], "positions_A": [[0.001, 0.003, 0.687], [1.922, 0.02, 2.091], [1.92, 1.959, 3.442], [0.017, 1.956, 4.79], [0.11, 0.015, 6.069], [1.916, 0.022, 7.536], [1.934, 1.945, 8.95], [0.018, 1.959, 10.356], [0.024, 3.877, 0.714], [1.923, 3.862, 2.095], [1.939, 5.801, 3.417], [0.017, 5.798, 4.789], [0.002, 3.855, 6.17], [1.92, 3.862, 7.544], [1.826, 5.821, 8.843], [0.029, 5.799, 10.35], [3.88, 0.116, 0.786], [5.838, 0.02, 2.092], [5.837, 1.94, 3.468], [3.859, 1.957, 4.793], [3.763, -0.001, 6.098], [5.833, 0.02, 7.55], [5.817, 2.053, 9.057], [3.857, 1.963, 10.364], [3.864, 3.77, 0.816], [5.84, 3.862, 2.096], [5.817, 5.82, 3.442], [3.86, 5.8, 4.792], [3.877, 3.878, 6.198], [5.839, 3.85, 7.55], [5.942, 5.695, 8.95], [3.859, 5.805, 10.35]]}}, "superlattice_before_relaxing": {"cell_A": [[7.758, 0.0, 0.0], [0.0, 7.758, 0.0], [0.0, 0.0, 33.089]], "symbols": ["Si", "Si", "Si", "Si", "Si", "Si", "Si", "Ge", "Si", "Si", "Si", "Si", "Si", "Si", "Ge", "Ge", "Ge", "Si", "Si", "Si", "Ge", "Si", "Ge", "Ge", "Ge", "Ge", "Ge", "Si", "Ge", "Ge", "Si", "Si", "Si", "Si", "Si", "Si", "Si", "Si", "Si", "Si", "Ge", "Si", "Si", "Si", "Ge", "Ge", "Ge", "Si", "Si", "Si", "Si", "Si", "Si", "Si", "Si", "Si", "Si", "Si", "Si", "Si", "Si", "Si", "Si", "Si", "Si", "Si", "Si", "Si", "Si", "Sn", "Si", "Si", "Si", "Si", "Si", "Si", "Si", "Si", "Si", "Sn", "Si", "Si", "Si", "Si", "Si", "Si", "Si", "Si", "Si", "Si", "Si", "Si", "Si", "Si", "Si", "Si"], "positions_A": [[0.009, 0.004, 0.742], [1.916, 7.752, 2.106], [1.929, 1.935, 3.45], [0.004, 1.931, 4.838], [0.008, 7.757, 6.209], [1.914, 0.023, 7.577], [1.923, 1.935, 8.926], [0.039, 1.933, 10.383], [0.029, 3.877, 0.716], [1.915, 3.886, 2.106], [1.925, 5.823, 3.456], [0.036, 5.825, 4.859], [0.028, 3.879, 6.182], [1.913, 3.855, 7.576], [1.949, 5.822, 8.947], [7.741, 5.827, 10.388], [3.873, 7.737, 0.721], [5.844, 0.025, 2.086], [5.829, 1.915, 3.477], [3.876, 1.93, 4.786], [3.872, 0.003, 6.202], [5.844, 7.73, 7.573], [5.835, 1.914, 8.953], [3.842, 1.932, 10.324], [3.849, 3.903, 0.692], [5.844, 3.853, 2.086], [5.833, 5.845, 3.484], [3.844, 5.826, 4.806], [3.848, 3.874, 6.173], [5.844, 3.91, 7.571], [5.81, 5.844, 8.975], [3.895, 5.829, 10.332], [0.009, 0.004, 11.786], [1.916, 7.752, 13.15], [1.929, 1.935, 14.494], [0.004, 1.931, 15.882], [0.029, 3.877, 11.76], [1.915, 3.886, 13.15], [1.925, 5.823, 14.5], [0.036, 5.825, 15.902], [3.873, 7.737, 11.765], [5.844, 0.025, 13.13], [5.829, 1.915, 14.52], [3.876, 1.93, 15.829], [3.849, 3.903, 11.736], [5.844, 3.853, 13.129], [5.833, 5.845, 14.528], [3.844, 5.826, 15.85], [0.001, 0.003, 17.253], [1.922, 0.02, 18.657], [1.92, 1.959, 20.008], [0.017, 1.956, 21.356], [0.11, 0.015, 22.634], [1.916, 0.022, 24.102], [1.934, 1.945, 25.516], [0.018, 1.959, 26.922], [0.024, 3.877, 17.28], [1.923, 3.862, 18.66], [1.939, 5.801, 19.983], [0.017, 5.798, 21.355], [0.002, 3.855, 22.736], [1.92, 3.862, 24.11], [1.826, 5.821, 25.408], [0.029, 5.799, 26.916], [3.88, 0.116, 17.352], [5.838, 0.02, 18.658], [5.837, 1.94, 20.034], [3.859, 1.957, 21.359], [3.763, 7.757, 22.664], [5.833, 0.02, 24.116], [5.817, 2.053, 25.623], [3.857, 1.963, 26.929], [3.864, 3.77, 17.382], [5.84, 3.862, 18.661], [5.817, 5.82, 20.008], [3.86, 5.8, 21.358], [3.877, 3.878, 22.763], [5.839, 3.85, 24.116], [5.942, 5.695, 25.516], [3.859, 5.805, 26.916], [0.001, 0.003, 28.268], [1.922, 0.02, 29.672], [1.92, 1.959, 31.023], [0.017, 1.956, 32.371], [0.024, 3.877, 28.296], [1.923, 3.862, 29.676], [1.939, 5.801, 30.998], [0.017, 5.798, 32.37], [3.88, 0.116, 28.368], [5.838, 0.02, 29.673], [5.837, 1.94, 31.049], [3.859, 1.957, 32.375], [3.864, 3.77, 28.397], [5.84, 3.862, 29.677], [5.817, 5.82, 31.023], [3.86, 5.8, 32.374]]}, "superlattice_after_relaxing": {"cell_A": [[7.758, 0.0, 0.0], [0.0, 7.758, 0.0], [0.0, 0.0, 33.089]], "symbols": ["Si", "Si", "Si", "Si", "Si", "Si", "Si", "Ge", "Si", "Si", "Si", "Si", "Si", "Si", "Ge", "Ge", "Ge", "Si", "Si", "Si", "Ge", "Si", "Ge", "Ge", "Ge", "Ge", "Ge", "Si", "Ge", "Ge", "Si", "Si", "Si", "Si", "Si", "Si", "Si", "Si", "Si", "Si", "Ge", "Si", "Si", "Si", "Ge", "Ge", "Ge", "Si", "Si", "Si", "Si", "Si", "Si", "Si", "Si", "Si", "Si", "Si", "Si", "Si", "Si", "Si", "Si", "Si", "Si", "Si", "Si", "Si", "Si", "Sn", "Si", "Si", "Si", "Si", "Si", "Si", "Si", "Si", "Si", "Sn", "Si", "Si", "Si", "Si", "Si", "Si", "Si", "Si", "Si", "Si", "Si", "Si", "Si", "Si", "Si", "Si"], "positions_A": [[-0.002, -0.007, 0.703], [1.914, 7.758, 2.074], [1.923, 1.934, 3.434], [0.004, 1.932, 4.831], [0.008, 7.755, 6.203], [1.913, 0.024, 7.579], [1.92, 1.936, 8.936], [0.042, 1.934, 10.407], [0.03, 3.888, 0.673], [1.914, 3.881, 2.08], [1.929, 5.825, 3.43], [0.04, 5.825, 4.843], [0.029, 3.881, 6.177], [1.912, 3.855, 7.578], [1.949, 5.823, 8.957], [7.742, 5.827, 10.413], [3.884, 7.763, 0.691], [5.847, 0.018, 2.074], [5.836, 1.918, 3.456], [3.877, 1.931, 4.768], [3.871, 0.005, 6.197], [5.845, 7.73, 7.576], [5.838, 1.914, 8.965], [3.839, 1.933, 10.341], [3.849, 3.876, 0.658], [5.847, 3.86, 2.06], [5.829, 5.842, 3.475], [3.84, 5.826, 4.799], [3.847, 3.872, 6.169], [5.845, 3.912, 7.574], [5.811, 5.846, 8.988], [3.894, 5.829, 10.348], [0.013, 0.004, 11.821], [1.92, 7.749, 13.198], [1.937, 1.94, 14.541], [0.0, 1.93, 15.912], [0.029, 3.877, 11.796], [1.92, 3.889, 13.189], [1.929, 5.819, 14.559], [0.021, 5.826, 15.944], [3.867, 7.737, 11.788], [5.839, 0.028, 13.157], [5.819, 1.908, 14.561], [3.877, 1.93, 15.904], [3.848, 3.905, 11.76], [5.839, 3.851, 13.167], [5.828, 5.852, 14.558], [3.857, 5.826, 15.919], [0.008, 0.004, 17.295], [1.946, -0.0, 18.651], [1.954, 1.972, 19.955], [0.019, 1.962, 21.289], [0.11, 0.028, 22.602], [1.911, 0.027, 24.088], [1.935, 1.945, 25.511], [0.022, 1.964, 26.92], [-0.01, 3.872, 17.266], [1.946, 3.877, 18.582], [1.941, 5.783, 19.967], [0.019, 5.792, 21.343], [0.002, 3.843, 22.713], [1.917, 3.857, 24.098], [1.825, 5.821, 25.396], [0.033, 5.794, 26.911], [3.869, -0.002, 17.279], [5.811, -0.004, 18.638], [5.803, 1.94, 19.989], [3.858, 1.961, 21.351], [3.76, 7.757, 22.652], [5.836, 0.024, 24.106], [5.816, 2.057, 25.625], [3.854, 1.97, 26.937], [3.888, 3.878, 17.248], [5.811, 3.881, 18.632], [5.814, 5.816, 20.007], [3.856, 5.792, 21.352], [3.877, 3.876, 22.76], [5.842, 3.846, 24.107], [5.944, 5.691, 25.51], [3.856, 5.8, 26.919], [0.001, 0.003, 28.255], [1.914, 0.022, 29.662], [1.902, 1.92, 31.065], [0.005, 1.931, 32.451], [0.037, 3.877, 28.307], [1.913, 3.86, 29.736], [1.933, 5.84, 31.029], [0.002, 5.83, 32.403], [3.884, 0.119, 28.371], [5.85, 0.024, 29.672], [5.86, 1.94, 31.059], [3.878, 1.93, 32.356], [3.851, 3.769, 28.426], [5.85, 3.86, 29.679], [5.829, 5.822, 31.017], [3.881, 5.831, 32.361]]}, "run_times": ["r²SCAN+rVV10 relaxation of a strained layer in VASP, 2 runs (32 atoms): 855 to 1,002 s each on 16 vCPUs (AMD EPYC, Intel Xeon).", "r²SCAN and HSE06 levels of a strained layer in VASP, 2 runs (32 atoms): 395 to 1,470 s each on 16 vCPUs (AMD EPYC).", "r²SCAN levels of a strained layer, without and with spin–orbit coupling, in VASP, 2 runs (32 atoms): 299 to 382 s each on 16 vCPUs (AMD EPYC).", "r²SCAN relaxation of the superlattice in VASP (96 atoms): 775 s on 60 vCPUs (Intel Xeon)."]}